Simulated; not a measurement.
{"formula": "SbN2F5", "space_group": "Immm", "property": "band gap under pressure", "method": {"name": "r²SCAN+rVV10, from cells of slightly less and more volume with the shape and atoms relaxed, at 0 K", "program": "dft", "known_error": "In our tests of r²SCAN on nine mostly stiff crystals without moments, the gap's dE/d ln V was on average 1.0 eV from the measured one and its dE/dP 7 meV per GPa, though a soft crystal's error per GPa can be many times that."}, "notes": ["Its molecules, chains or layers are only weakly bound to one another, so the modulus, and any slope per GPa, is rough.", "The slopes leave out spin–orbit coupling, which can change them.", "The remaining notes are on the crystal's structure and ground state.", "The gap of a halide in r²SCAN+rVV10 is typically 25 to 35% too narrow, by our tests."], "caution": "Some of these results are doubtful; see the notes after them.", "structure": {"cell": {"a": 4.052, "b": 7.412, "c": 8.667}, "sites": [["Sb", "2a", 0, 0, 0], ["N", "4h", 0, 0.0738, 0.5], ["F", "2b", 0, 0.5, 0.5], ["F", "8l", 0, 0.1759, 0.1521]], "relaxed_in": "r²SCAN+rVV10", "starting_structure": "a calculated one from the Alexandria database"}, "values": {"gap_slope_with_pressure_meV_per_GPa": -42.9, "gap_slope_with_log_volume_eV": 0.42, "least_direct_gap_slope_with_log_volume_eV": -0.09, "hydrostatic_bulk_modulus_GPa": 9.7}, "ground_state": {"method": "r²SCAN+rVV10", "program": "dft", "energy_above_hull_meV_per_atom": 21, "band_gap_eV": 5.16, "band_gap_with_spin_orbit_eV": 5.16, "magnetic_order": "none"}, "notes_on_the_results": {"notes": ["With 2% less and more volume (steps of 0.02 in ln V), and the shape and atoms relaxed, the pressure changes by +0.21 and −0.18 GPa, which is a bulk modulus of 9.7 GPa. Each 1% of volume changes a by 0.02%, b by 0.56% and c by 0.41%.", "The r²SCAN+rVV10 gap changes by −8 meV when squeezed and by +9 meV when stretched, so dE/d ln V is 0.42 eV and dE/dP is −42.9 meV per GPa.", "The least direct gap changes by +2 meV when squeezed and by −1 meV when stretched, so its dE/d ln V is −0.09 eV and its dE/dP is 9.8 meV per GPa.", "A slope of under 1 eV in the volume is within the method's error, so even its sign is unsure.", "The remaining notes are on the crystal's structure and ground state.", "The crystal's relaxation began in space group C2/m with 8 atoms in the primitive cell, and ended within 0.03 Å of the higher symmetry of space group Immm.", "Learned potentials relaxed some other structures of this formula and put them higher, and DFT didn't calculate them, so one may still be lower."]}, "run_times": {"this_property": ["r²SCAN+rVV10 relaxation in a fixed cell, 6 runs (8 atoms, 375 k-points): from 5 s (1 step) to 10 s (3 steps) on 16 vCPUs (AMD EPYC), summing to 49 s.", "r²SCAN+rVV10 single point with band energies, 3 runs (8 atoms): from 8 s (80 k-points, bands at 49 k-points) to 8 s (81 k-points, bands at 46 k-points) on 4 vCPUs (AMD EPYC), summing to 24 s.", "Together these used 15 vCPU-minutes."]}}